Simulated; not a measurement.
{"formula": "CuIrS2", "space_group": "R-3m", "property": "effective masses", "method": {"name": "r²SCAN without spin–orbit coupling or phonons, as the bare bands' conductivity masses, averaged over each edge's carriers at 300 K", "program": "The DFT code and BoltzTraP2 26.3.1"}, "notes": ["A carrier's mass is the harmonic mean over directions.", "The distance to the next band is the least at one k-point, among the states within 0.1 eV of the edge.", "Coordinates of k are in the reciprocal axes of the conventional cell.", "The remaining notes are on the crystal's structure and ground state.", "r²SCAN puts Cu's and Ag's filled d levels too high, so such a compound's gap is typically 0.6 to 1.1 eV too narrow, and can close."], "caution": "Some of these results are doubtful; see the notes after them.", "structure": {"cell": {"a": 3.587, "c": 19.809}, "sites": [["Cu", "3a", 0, 0, 0], ["Ir", "3b", 0, 0, 0.5], ["S", "6c", 0, 0, 0.1079]], "relaxed_in": "r²SCAN", "starting_structure": "a calculated one from the Alexandria database"}, "values": {"electron_mass_mₑ": 0.38, "electron_masses_by_direction_mₑ": {"in the ab plane": 0.39, "along c": 0.36}, "electron_density_of_states_mass_mₑ": 1.3, "effective_density_of_conduction_states_at_300_K_per_cm3": 3.7e+19, "conduction_bottom_at": "near k = (0, 0.29, 0.88)", "distance_to_the_next_conduction_band_eV": 1.86, "hole_mass_mₑ": 0.8, "hole_masses_by_direction_mₑ": {"in the ab plane": 1.0, "along c": 0.58}, "hole_density_of_states_mass_mₑ": 3.1, "effective_density_of_valence_states_at_300_K_per_cm3": 1.4e+20, "valence_top_at": "near k = (0, 0.17, 1.31)", "distance_to_the_next_valence_band_eV": 0.18}, "ground_state": {"method": "r²SCAN", "program": "dft", "energy_above_hull_meV_per_atom": 51, "magnetic_order": "none"}, "notes_on_the_results": {"notes": ["The gap of these bands, 1.20 eV, is well under HSE06's with spin–orbit coupling, 2.04, so their edges may be other states than the real ones, or have other shapes."], "on_the_method": {"known_error": "These bands' gap is far from HSE06's, which our tests don't cover, and a light band's mass can then be off by a factor of two or more."}}, "run_times": {"this_property": ["r²SCAN single point with band energies, 6 runs (4 atoms, 196 k-points): from 6 s (bands at 2 k-points) to 12 s (bands at 320 k-points) on 4 vCPUs (AMD EPYC), summing to 58 s.", "BoltzTraP2, band interpolation and Boltzmann transport (4 atoms, 3 bands, 609 irreducible k-points): 8 s on 4 vCPUs (AMD EPYC).", "Together these used 4.4 vCPU-minutes."]}}